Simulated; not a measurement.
{"formula": "HfMn6Ge6", "space_group": "P6/mmm", "property": "magnetic moments under pressure", "method": {"name": "r²SCAN, from cells of slightly less and more volume with the shape and atoms relaxed, at 0 K", "program": "dft", "known_error": "In our tests of r²SCAN on three strongly magnetic metals, the net moment's fall with pressure was within 12% of the measured one in two of them, but three times too small in YFe₂, and in 29 crystals whose d ln m/d ln V was 1 or more, another meta-GGA found no magnetic order in half, and typically differed by a factor of two in the rest."}, "notes": ["r²SCAN can give V, Cr or Mn moments that are too large, or that the real metal lacks, and may then make it far too soft. In one test, on ten metals in which a third or more of the atoms were of those elements and had at least 1 μB, three bulk moduli were 24 to 43% below the measured ones, and the rest within 18%.", "The values leave out spin–orbit coupling.", "The remaining notes are on the crystal's structure and ground state.", "r²SCAN can give a metal moments that are too large, or that the real one lacks, and can choose the wrong order."], "values": {"log_moment_slope_with_log_volume": 1.09, "hydrostatic_bulk_modulus_GPa": 146}, "structure": {"cell": {"a": 5.092, "c": 8.13}, "sites": [["Hf", "1a", 0, 0, 0], ["Mn", "6i", 0.5, 0, 0.2492], ["Ge", "2c", "1/3", "2/3", 0], ["Ge", "2d", "1/3", "2/3", 0.5], ["Ge", "2e", 0, 0, 0.3387]], "relaxed_in": "r²SCAN", "starting_structure": "a calculated one from the Materials Project"}, "ground_state": {"method": "r²SCAN", "program": "dft", "energy_above_hull_meV_per_atom": 6, "magnetic_order": "antiferromagnetic"}, "notes_on_the_results": {"notes": ["With 2% less and more volume (steps of 0.02 in ln V), and the shape and atoms relaxed, in the same magnetic order, the pressure changes by +3.09 and −2.74 GPa, which is a bulk modulus of 146 GPa. Each 1% of volume changes a by 0.35% and c by 0.30%.", "The integral of the spin density's size, which is 1.28 μB per atom, changes by −2.10% when squeezed and by +2.25% when stretched, so d ln m/d ln V is 1.09."]}, "run_times": {"this_property": ["r²SCAN relaxation in a fixed cell, 5 runs (26 atoms, 300 k-points, spin-polarised): from 33 s (1 step) to 65 s (3 steps) on 16 vCPUs (AMD EPYC), summing to 4.5 min."]}}